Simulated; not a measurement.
{"formula": "UNi2P2", "space_group": "I4/mmm", "property": "plasma frequency and Fermi velocity", "method": {"name": "r²SCAN", "program": "The DFT code and BoltzTraP2 26.3.1", "known_error": "In our tests on 28 metals, its plasma frequencies missed the measured ones by 13% in the median and were mostly too high, most of all in the magnets Fe and FeSn, at 1.7 and 2.6 times the measured."}, "notes": ["BoltzTraP2 interpolated the bands from 431 irreducible k-points. The sums over the Fermi surface are at 300 K, without spin–orbit coupling, averaged over magnetic domains. The plasma frequency is Drude's, unscreened. All electrons are taken to have one mean free path λ, which isn't calculated. Correlations that make electrons heavier are left out.", "In reality an actinide's 5f bands are much changed by spin–orbit coupling and by correlation, which are left out, so these figures are only a rough guide wherever those bands reach the Fermi level.", "These are the figures of the magnetic order that is given, and can change much with that order.", "The remaining notes are on the crystal's structure and ground state.", "A real form can lie above another if it is made at high pressure or temperature. DFT can also misrank two forms, as r²SCAN puts rutile above anatase, and hcp Co above bcc.", "A partly filled 5f shell has several states in r²SCAN, and a calculation can end in one that is up to 0.1 eV per atom above the lowest, with another gap and another ranking of the magnetic orders. In our tests, r²SCAN's volumes for metals with moments on uranium ran from 4% too small to 7% too large.", "DFT can miss strong correlation in the 5f bands of uranium, so the real states at the Fermi level may be quite different.", "r²SCAN can give a metal moments that are too large, or that the real one lacks, and can choose the wrong order."], "caution": "The crystal's structure or ground state is in some doubt; see the notes after the results.", "structure": {"cell": {"a": 3.803, "c": 9.92}, "sites": [["U", "2a", 0, 0, 0], ["Ni", "4d", 0, 0.5, 0.25], ["P", "4e", 0, 0, 0.3733]], "relaxed_in": "r²SCAN", "starting_structure": "a calculated one from the Materials Project"}, "values": {"plasma_frequency_eV": 2.35, "rms_fermi_velocity_1e5_m_per_s": 2.53, "resistivity_times_mean_free_path_1e-16_ohm_m2": 23.7, "lowest_plasma_frequency_eV": 2.08, "highest_plasma_frequency_eV": 2.81, "resistivity_times_mean_free_path_along_best_axis_1e-16_ohm_m2": 17.3, "resistivity_times_mean_free_path_along_worst_axis_1e-16_ohm_m2": 29.2}, "ground_state": {"method": "r²SCAN", "program": "dft", "energy_above_hull_meV_per_atom": 60, "magnetic_order": "antiferromagnetic"}, "notes_on_the_results": {"notes": ["The plasma frequency is 2.08 eV in the ab plane and 2.81 along c, with a root mean square of 2.35. On their own k-mesh, these sums have 0.47 states per eV and atom at the Fermi level.", "The resistivity times λ is 29.2 × 10⁻¹⁶ Ω m² in the ab plane and 17.3 along c, with a harmonic mean of 23.7.", "The remaining notes are on the crystal's structure and ground state.", "The crystal lies 60 meV per atom above another structure of this formula, one built by analogy with a form of ThNi₂P₂, in space group Pnma.", "The ground state's moments on uranium are the spins alone, without the orbital moments that spin–orbit coupling brings. The real moments on uranium, and their order, may be quite different, and in many such metals they vanish.", "In its magnetic order, a distortion strains the crystal by up to 0.5%, which is averaged out in the structure that is given."]}, "run_times": {"this_property": ["r²SCAN single point with band energies, 3 runs (10 atoms, 768 k-points, spin-polarised): from 76 s (bands at 148 k-points) to 1.9 min (bands at 431 k-points) on 16 vCPUs (AMD EPYC), summing to 4.6 min.", "BoltzTraP2, band interpolation and Boltzmann transport, 2 runs (10 atoms, 16 bands): 7 s (148 irreducible k-points) and 8 s (431 irreducible k-points) on 4 vCPUs (AMD EPYC).", "Together these used 75 vCPU-minutes."]}}